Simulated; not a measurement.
{"formula": "Ti2NbIr5", "space_group": "Pbam", "property": "plasma frequency and Fermi velocity", "method": {"name": "r²SCAN", "program": "The DFT code and BoltzTraP2 26.3.1", "known_error": "In our tests on 28 metals, its plasma frequencies missed the measured ones by 13% in the median and were mostly too high, most of all in the magnets Fe and FeSn, at 1.7 and 2.6 times the measured."}, "notes": ["BoltzTraP2 interpolated the bands from 392 irreducible k-points. The sums over the Fermi surface are at 300 K, without spin–orbit coupling. The plasma frequency is Drude's, unscreened. All electrons are taken to have one mean free path λ, which isn't calculated. Correlations that make electrons heavier are left out."], "structure": {"cell": {"a": 5.519, "b": 10.941, "c": 3.971}, "sites": [["Ti", "4g", 0.1923, 0.3586, 0], ["Nb", "2b", 0, 0, 0.5], ["Ir", "2d", 0, 0.5, 0.5], ["Ir", "4g", 0.2231, 0.118, 0], ["Ir", "4h", 0.0403, 0.754, 0.5]], "relaxed_in": "r²SCAN", "starting_structure": "a calculated one from the Alexandria database"}, "values": {"plasma_frequency_eV": 3.59, "rms_fermi_velocity_1e5_m_per_s": 3.73, "resistivity_times_mean_free_path_1e-16_ohm_m2": 15.6, "lowest_plasma_frequency_eV": 3.03, "highest_plasma_frequency_eV": 4.17, "resistivity_times_mean_free_path_along_best_axis_1e-16_ohm_m2": 11.6, "resistivity_times_mean_free_path_along_worst_axis_1e-16_ohm_m2": 21.9}, "ground_state": {"method": "r²SCAN", "program": "dft", "energy_above_hull_meV_per_atom": 69, "magnetic_order": "none"}, "notes_on_the_results": {"notes": ["The plasma frequency is 4.17 eV along c, 3.46 along a and 3.03 along b, with a root mean square of 3.59. On their own k-mesh, these sums have 0.53 states per eV and atom at the Fermi level.", "The resistivity times λ is 11.6 × 10⁻¹⁶ Ω m² along c, 16.6 along a and 21.9 along b, with a harmonic mean of 15.6."]}, "run_times": {"this_property": ["r²SCAN single point with band energies, 5 runs (16 atoms, 180 k-points): from 19 s (bands at 64 k-points) to 85 s (bands at 320 k-points) on 16 vCPUs (Intel Xeon), summing to 4.7 min.", "BoltzTraP2, band interpolation and Boltzmann transport, 3 runs (16 atoms, 10 bands): from 4 s (165 irreducible k-points) to 5 s (392 irreducible k-points) on 4 vCPUs (AMD EPYC), summing to 14 s.", "Together these used 75 vCPU-minutes."]}}